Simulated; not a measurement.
{"material": "amorphous SiO₂/largely crystalline HfO₂ with an oxide layer of 50% Al and 50% Dy", "family": "dipole layers between amorphous silica and largely crystalline hafnia", "design": {"dopant": "Al", "codopant": "Dy", "share": 50}, "added_cations_1e14_per_cm2": {"Al": 3.63, "Dy": 3.63}, "method": "Learned potentials made this structure. NEP89 quenched the two films, and PET-MAD relaxed them, and then, with every mass set to 25 u, melted the middle of the stack at 5000 K, held it at 3200 K for 4.5 ps, cooled it to 1400 K in 9 ps and then to 100 K, and relaxed it. r²SCAN in our DFT code at 500 eV (PAW, Γ point, dipole correction) then relaxed it for up to 12 steps, towards 0.12 eV/Å. Atoms tagged 0 stayed where the potentials put them, and those tagged 2 moved as one body. The undoped stacks' and crystalline oxides' values were calculated beforehand in our DFT code, with the same PAW files. A threshold shift is the vacuum step of a blank, which is the same stack with a layer of HfO₂, less this stack's. The learned potential is poor for open 4f shells, so it melted Y in place of Dy, and only the DFT relaxation tells the two apart. There Dy is trivalent, with its 4f electrons held in the core, so their levels are left out of the gap.", "check_against_measurements": "This method missed its check: for six elements, differences between mean shifts were 0.32 V off, where 0.25 was allowed and predicting no change gives 0.44. That supports a large change's direction, and not its size. The other quantities are unchecked. Measured with Al alone, in other stacks: +40 mV for each 10¹⁴/cm² (Suarez-Segovia et al., IEEE Electron Device Letters), and +0.12 V for 0.56 nm of its oxide (Zheng et al., IEEE Transactions on Electron Devices, 2022). Measured with Dy alone, in other stacks: about −0.25 V from a 1 nm cap, of which an unknown share reached the interface (Van Elshocht et al., Journal of Vacuum Science and Technology B 27, 209, 2009).", "limits": "There is no silicon channel, gate metal or fixed charge, and the layer was put at the interface by hand. The potentials have no explicit long-range electrostatics. PET-MAD's energies favour large dipoles more than r²SCAN's do, so it probably exaggerates differences between layers. The slab's free faces can set its gap. The melt's height is fixed by an assumed volume for each oxide, which the added thickness mostly repeats.", "note": "This is one small glass. Its step scatters from glass to glass by 0.6 to 1.2 V, depending on the layer, so only the mean of many is a prediction. A state's shares are as our DFT code divides it among the atoms, and another division would give other shares.", "caution": "Some of these results are doubtful; see the notes after them.", "zero_of_the_shifts": "The blank only adds HfO₂ to HfO₂, which should shift nothing, yet its vacuum step lies 0.26 ± 0.05 V from that of the stack with no layer, for an unknown cause. So the zero of these shifts is unsure by about that much, and those from the blank were mostly more negative than the measured ones. This layer's mean shift is negative from the blank and positive from the stack with no layer, so the calculation doesn't show which way it moves a threshold.", "threshold_shift_of_all_cells_V": {"mean": -0.203, "standard_error": 0.077, "cells": 127, "mean_from_the_stack_with_no_layer": 0.067}, "r2SCAN": {"vacuum_step_hafnia_less_silica_eV": -1.294, "slab_gap_eV": 4.23, "highest_filled_state_shares": {"Si": 0.03, "O": 0.94, "Hf": 0.0, "Al": 0.0, "Dy": 0.03}, "lowest_empty_state_shares": {"Si": 0.0, "O": 0.41, "Hf": 0.57, "Al": 0.0, "Dy": 0.02}, "threshold_shift_V": -0.179, "largest_force_left_eV_per_angstrom": 0.083, "dopants": {"Al": {"effective_coordination_number": 4.46, "oxygen_bond_angstrom": 1.813, "share_of_its_oxygens_on_Si": 0.33, "share_of_its_oxygens_on_Hf": 0.78}, "Dy": {"effective_coordination_number": 5.27, "oxygen_bond_angstrom": 2.283, "share_of_its_oxygens_on_Si": 0.48, "share_of_its_oxygens_on_Hf": 0.57}}, "Si_O_Si_bridges": 42, "oxygens_on_one_Si": 13, "O_O_bonds": 0}, "structure_from_the_learned_potentials": {"cell_angstrom": [10.5, 10.5, 29.0], "elements": "Si Si O O O O O Si O O Si O O O Si O O O Si O O Si Si O O O O Si O O O O Si O Si O Si O Si O O O O O Si O Si Si Si O O Si Si O O O O O O Si O O O O O Si O Si Si O Si O O O O Hf O Hf Hf Hf O O O O O O Hf Hf Hf O O O Hf Hf Hf O O O O O Hf O O O O Hf Hf O O Hf O Hf O O O Hf Hf O O O Hf Hf O O Hf O Hf Hf O Hf O Hf O O O O O O O O O O O O O Al O O O Dy O Al O Dy Al O O O Dy O O Dy Al O", "tags": "00011101010000001100100100011011000111101101111110000000010110110001011022212212211211211212211211212222111122221212121212111122212211111111222211111111111111111111", "positions_angstrom": [[7.484, 8.54, 6.264], [7.099, 0.85, 6.253], [1.597, 6.34, 5.922], [4.05, 10.07, 12.203], [5.622, 3.401, 12.208], [6.241, 8.948, 12.889], [4.735, 9.194, 8.931], [1.003, 1.158, 14.0], [6.748, 2.186, 5.386], [10.068, 0.781, 13.311], [2.865, 2.581, 6.389], [6.34, 3.605, 7.497], [8.898, 7.745, 6.311], [1.711, 3.65, 5.952], [1.023, 4.974, 6.564], [5.766, 0.5, 7.153], [4.922, 5.874, 11.484], [0.083, 7.982, 12.36], [5.43, 6.338, 6.028], [4.28, 2.982, 5.749], [8.47, 0.234, 11.591], [6.027, 9.98, 8.403], [9.657, 0.68, 8.083], [9.688, 2.623, 11.407], [5.428, 6.012, 7.643], [2.886, 7.628, 7.879], [1.308, 4.886, 8.166], [5.272, 4.391, 10.98], [1.217, 6.687, 10.486], [9.919, 5.189, 6.372], [6.749, 0.077, 9.705], [0.72, 2.424, 14.971], [6.574, 5.019, 8.28], [10.076, 2.051, 8.877], [5.82, 3.424, 5.956], [1.538, 3.074, 10.216], [5.045, 9.824, 13.5], [2.164, 1.4, 12.878], [1.528, 8.019, 11.534], [6.456, 7.503, 5.598], [3.181, 1.163, 10.376], [10.024, 4.678, 9.878], [7.07, 8.876, 7.812], [0.86, 9.376, 17.208], [8.983, 1.576, 12.386], [6.464, 4.674, 9.847], [0.66, 9.104, 15.619], [2.672, 0.358, 11.708], [8.112, 9.837, 10.251], [3.097, 2.569, 7.989], [2.08, 8.963, 5.793], [1.762, 10.338, 6.623], [2.645, 7.499, 6.274], [8.332, 1.097, 7.273], [2.472, 10.2, 8.067], [7.482, 9.965, 5.453], [10.321, 6.966, 8.322], [2.918, 8.413, 10.289], [4.007, 6.961, 5.585], [0.536, 5.853, 9.304], [1.489, 9.779, 11.531], [2.395, 1.121, 5.868], [9.322, 10.044, 9.182], [4.072, 3.684, 10.126], [0.201, 0.15, 6.953], [9.241, 6.435, 7.201], [7.943, 5.784, 7.893], [10.438, 3.115, 10.055], [3.154, 8.936, 8.801], [7.898, 8.399, 10.876], [2.978, 2.626, 9.629], [5.884, 4.93, 5.3], [5.605, 4.249, 21.683], [5.607, 7.749, 21.677], [8.132, 0.756, 21.878], [10.453, 7.908, 19.15], [8.129, 7.754, 21.874], [4.348, 0.749, 23.261], [5.363, 0.727, 19.666], [9.598, 4.251, 23.272], [2.878, 7.746, 21.868], [1.46, 7.805, 15.156], [8.981, 3.88, 17.297], [0.358, 0.762, 21.679], [4.181, 7.597, 17.904], [1.148, 3.868, 17.833], [4.35, 4.247, 23.266], [4.984, 1.181, 16.198], [2.727, 9.187, 18.142], [5.638, 2.501, 23.64], [3.964, 10.088, 16.836], [0.354, 4.249, 21.69], [9.598, 7.752, 23.261], [5.547, 7.858, 19.586], [7.765, 2.514, 18.241], [3.199, 2.495, 23.695], [3.653, 2.465, 16.795], [3.601, 4.615, 18.211], [0.39, 9.504, 23.624], [4.258, 8.842, 14.546], [1.766, 9.5, 22.156], [0.356, 7.748, 21.679], [2.882, 0.752, 21.87], [3.199, 9.497, 23.682], [6.753, 6.013, 19.893], [0.238, 0.77, 19.552], [5.201, 4.319, 19.636], [6.402, 6.224, 16.188], [8.448, 6.007, 23.694], [9.602, 0.753, 23.264], [5.609, 0.759, 21.681], [1.762, 2.499, 22.169], [5.789, 2.959, 15.2], [5.638, 9.5, 23.628], [6.743, 2.475, 20.039], [7.014, 6.002, 22.166], [0.011, 2.52, 16.8], [8.13, 4.252, 21.886], [9.477, 2.454, 19.436], [3.2, 6.002, 23.692], [5.4, 7.926, 16.24], [7.017, 9.504, 22.164], [1.558, 2.579, 20.063], [9.408, 9.758, 19.094], [8.362, 9.461, 17.079], [9.631, 6.008, 19.415], [4.347, 7.746, 23.256], [1.762, 5.996, 22.168], [8.451, 9.503, 23.692], [0.188, 4.29, 19.601], [0.389, 6.004, 23.64], [7.014, 2.503, 22.171], [1.449, 9.578, 19.876], [6.736, 9.481, 15.871], [6.261, 1.108, 17.795], [4.143, 9.613, 19.577], [4.292, 6.172, 20.018], [6.643, 9.597, 20.108], [5.318, 0.824, 14.081], [1.331, 1.36, 17.917], [8.45, 2.502, 23.7], [5.638, 6.001, 23.633], [0.39, 2.499, 23.643], [2.879, 4.248, 21.883], [9.273, 7.691, 17.52], [6.152, 2.461, 13.554], [1.77, 7.375, 18.386], [6.356, 4.083, 17.976], [8.947, 1.131, 17.103], [7.877, 5.973, 17.891], [1.392, 10.365, 14.865], [2.913, 6.12, 18.918], [3.947, 6.444, 15.299], [4.803, 4.614, 16.214], [2.663, 2.81, 18.374], [4.159, 2.407, 19.452], [7.822, 2.123, 13.299], [2.761, 7.558, 12.588], [8.839, 8.874, 12.948], [9.528, 9.161, 15.301], [6.765, 8.099, 17.966], [4.896, 7.909, 11.294], [2.959, 7.531, 14.338], [1.67, 5.586, 20.077]]}, "structure_after_r2SCAN": {"cell_angstrom": [10.5, 10.5, 29.0], "elements": "Si Si O O O O O Si O O Si O O O Si O O O Si O O Si Si O O O O Si O O O O Si O Si O Si O Si O O O O O Si O Si Si Si O O Si Si O O O O O O Si O O O O O Si O Si Si O Si O O O O Hf O Hf Hf Hf O O O O O O Hf Hf Hf O O O Hf Hf Hf O O O O O Hf O O O O Hf Hf O O Hf O Hf O O O Hf Hf O O O Hf Hf O O Hf O Hf Hf O Hf O Hf O O O O O O O O O O O O O Al O O O Dy O Al O Dy Al O O O Dy O O Dy Al O", "tags": "00011101010000001100100100011011000111101101111110000000010110110001011022212212211211211212211211212222111122221212121212111122212211111111222211111111111111111111", "positions_angstrom": [[7.484, 8.54, 6.264], [7.099, 0.85, 6.253], [1.597, 6.34, 5.922], [4.112, 10.152, 12.134], [5.687, 3.428, 12.133], [6.263, 9.008, 12.858], [4.735, 9.194, 8.931], [1.104, 1.304, 13.919], [6.748, 2.186, 5.386], [10.185, 0.865, 13.244], [2.865, 2.581, 6.389], [6.34, 3.605, 7.497], [8.898, 7.745, 6.311], [1.711, 3.65, 5.952], [1.023, 4.974, 6.564], [5.766, 0.5, 7.153], [4.946, 5.911, 11.488], [0.135, 8.051, 12.352], [5.43, 6.338, 6.028], [4.28, 2.982, 5.749], [8.522, 0.254, 11.585], [6.027, 9.98, 8.403], [9.657, 0.68, 8.083], [9.704, 2.672, 11.375], [5.428, 6.012, 7.643], [2.886, 7.628, 7.879], [1.308, 4.886, 8.166], [5.284, 4.439, 10.952], [1.226, 6.707, 10.491], [9.919, 5.189, 6.372], [6.761, 0.07, 9.706], [0.826, 2.609, 14.833], [6.574, 5.019, 8.28], [10.076, 2.051, 8.877], [5.82, 3.424, 5.956], [1.552, 3.101, 10.199], [5.103, 9.956, 13.434], [2.261, 1.516, 12.794], [1.571, 8.072, 11.518], [6.456, 7.503, 5.598], [3.227, 1.204, 10.314], [10.025, 4.697, 9.859], [7.07, 8.876, 7.812], [0.953, 9.611, 17.156], [9.05, 1.607, 12.354], [6.483, 4.703, 9.842], [0.765, 9.304, 15.571], [2.725, 0.427, 11.655], [8.134, 9.848, 10.256], [3.097, 2.569, 7.989], [2.08, 8.963, 5.793], [1.762, 10.338, 6.623], [2.645, 7.499, 6.274], [8.332, 1.097, 7.273], [2.472, 10.2, 8.067], [7.482, 9.965, 5.453], [10.321, 6.966, 8.322], [2.918, 8.42, 10.284], [4.007, 6.961, 5.585], [0.547, 5.868, 9.308], [1.545, 9.846, 11.509], [2.395, 1.121, 5.868], [9.332, 10.039, 9.175], [4.075, 3.748, 10.102], [0.201, 0.15, 6.953], [9.241, 6.435, 7.201], [7.943, 5.784, 7.893], [10.456, 3.139, 10.024], [3.154, 8.936, 8.801], [7.938, 8.417, 10.894], [2.994, 2.673, 9.613], [5.884, 4.93, 5.3], [5.75, 4.529, 21.544], [5.752, 8.03, 21.538], [8.278, 1.036, 21.739], [10.584, 8.196, 19.026], [8.275, 8.034, 21.736], [4.493, 1.029, 23.122], [5.506, 0.98, 19.541], [9.743, 4.532, 23.134], [3.023, 8.026, 21.729], [1.556, 7.984, 15.153], [9.112, 4.132, 17.146], [0.503, 1.042, 21.54], [4.302, 7.84, 17.792], [1.298, 4.127, 17.687], [4.495, 4.527, 23.127], [5.112, 1.411, 16.093], [2.859, 9.452, 18.056], [5.783, 2.781, 23.502], [4.094, 10.349, 16.757], [0.499, 4.53, 21.551], [9.744, 8.033, 23.123], [5.683, 8.118, 19.457], [7.906, 2.774, 18.102], [3.344, 2.775, 23.556], [3.8, 2.715, 16.68], [3.755, 4.871, 18.084], [0.535, 9.784, 23.485], [4.292, 9.041, 14.512], [1.912, 9.78, 22.018], [0.501, 8.028, 21.54], [3.027, 1.032, 21.731], [3.345, 9.777, 23.543], [6.904, 6.284, 19.746], [0.362, 1.045, 19.42], [5.342, 4.583, 19.504], [6.56, 6.447, 16.06], [8.594, 6.288, 23.555], [9.747, 1.033, 23.125], [5.754, 1.04, 21.542], [1.908, 2.78, 22.03], [5.931, 3.135, 15.094], [5.783, 9.78, 23.489], [6.894, 2.74, 19.901], [7.16, 6.282, 22.027], [0.152, 2.776, 16.673], [8.275, 4.533, 21.748], [9.627, 2.74, 19.29], [3.345, 6.282, 23.553], [5.534, 8.131, 16.126], [7.162, 9.784, 22.026], [1.707, 2.854, 19.92], [9.531, 10.032, 19.003], [8.459, 9.721, 16.976], [9.794, 6.274, 19.273], [4.492, 8.027, 23.117], [1.907, 6.277, 22.03], [8.596, 9.783, 23.554], [0.355, 4.57, 19.463], [0.534, 6.284, 23.501], [7.159, 2.783, 22.032], [1.586, 9.869, 19.762], [6.87, 9.684, 15.709], [6.418, 1.333, 17.668], [4.281, 9.874, 19.472], [4.438, 6.434, 19.901], [6.786, 9.867, 19.963], [5.385, 0.962, 13.986], [1.473, 1.617, 17.786], [8.596, 2.782, 23.561], [5.783, 6.281, 23.494], [0.535, 2.779, 23.504], [3.024, 4.528, 21.745], [9.375, 7.968, 17.426], [6.253, 2.545, 13.48], [1.913, 7.647, 18.306], [6.498, 4.336, 17.845], [9.103, 1.378, 16.995], [8.032, 6.22, 17.769], [1.523, 10.545, 14.818], [3.08, 6.394, 18.772], [4.09, 6.638, 15.227], [4.967, 4.82, 16.1], [2.804, 3.071, 18.242], [4.304, 2.666, 19.319], [7.91, 2.156, 13.288], [2.821, 7.639, 12.572], [8.87, 8.903, 12.95], [9.644, 9.365, 15.23], [6.877, 8.359, 17.828], [4.904, 7.953, 11.293], [3.037, 7.692, 14.315], [1.845, 5.835, 19.936]]}, "notes_on_the_results": {"known_limit": "Where our DFT code holds a lanthanide's 4f shell in the core, it uses pslibrary's PAW files with an added f projector. That projector was set by agreement with VASP, so a repeat in VASP isn't wholly independent. "}, "run_times": ["melt and quench of 2 cells with the learned potential PET-MAD, 64 runs (164 atoms): 2,225 to 6,183 s each on 4 vCPUs (AMD EPYC, Intel Xeon).", "r²SCAN relaxation in our DFT code, 128 runs (164 atoms): 113 to 864 s each on 16 vCPUs (AMD EPYC, Intel Xeon).", "HSE06 single point in our DFT code, 4 runs (164 atoms): 510 to 821 s each on 16 vCPUs (AMD EPYC, Intel Xeon)."]}